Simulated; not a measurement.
{"step": "CH2C(C)CH2* → CH2C(C)CH* + H*", "face": "RuAl(100)", "about": "Part of a network of reactions for the thermal atomic layer deposition of RuAl on itself. The slab was cut from the crystal at rev-vdW-DF2's lattice (a = 2.993 Å), and is 8.8 Å thick, with its lowest 57% of atoms held and Al outermost. In rev-vdW-DF2 it had the lowest surface energy of 8 endings of 5 low-index faces that aren't polar, each in its smallest cell, at chemical potentials midway between those of the film's equilibria with its two neighbouring solids. In rev-vdW-DF2's tests of this slab with Cl, CO and an adatom, a finer k-mesh than the energies' moved an energy of adsorption by up to 0.02 eV (0.9%), a wider cell (where the site was the same) by 0.02 eV (0.9%), and more held layers by 0.02 eV (1.2%), where the percentages are of those energies' mean size.", "method": "Plane-wave PAW DFT in our DFT code. rev-vdW-DF2 made the structures and vibrations, from starts that learned potentials proposed, and r²SCAN+rVV10, optB88-vdW and RPBE are single points on those structures. optB88-vdW is close kin to rev-vdW-DF2, so their agreement shows little, and RPBE has no dispersion, so it binds large fragments too weakly. A star marks what is adsorbed. Each fragment is alone in its cell on a clean face, where a film that grows is crowded and rough. Energies are electronic, with no zero-point energy unless they say so. The slab is Al48Ru36, with its lowest 48 atoms held, in a cell of 1.07 nm² by 25 Å, with a dipole correction. Its k-mesh is 2×2 shifted for structures and 3×3 for energies, which are extrapolated from a Gaussian smearing of 0.2 eV. Each energy had a search for lower electronic states. rev-vdW-DF2's also tested for a magnet, and the other methods have spin only where it found one. Wavenumbers are with the slab held still, so by the reduced mass the stretch of a bond to one of its atoms is too low, by up to about half where that atom is much the lighter. Reactants and products are each at their lowest found, and apart, from runs that aren't among those timed here. Atoms count as bonded within 1.22 times the sum of their covalent radii plus 0.1 Å, and hollows of different stacking aren't told apart.", "search": "The learned potential PET-MAD began 18 scans and 40 guesses with the bonds half made, and refined the lowest, which it also tried at 24 other places. Another learned potential climbed from 32 copies of the lowest tops. DFT tried 1 of the lowest paths, and a lower one may exist. Moves between sites and conformers are taken to be faster than the step. One calculator jumped between all these structures, which is the likely cause of any warning on its trajectory's energy.", "known_errors": ["Against 15 barriers of small molecules on Ru, Rh, Ir and NiAl, derived from measurements (three are those of functionals that match molecular beams, one of them RPBE), the mean absolute error was 0.41 eV (46% of the mean size) in rev-vdW-DF2, 0.50 (55%) in r²SCAN+rVV10, 0.35 (39%) in optB88-vdW and 0.16 (18%) in RPBE. On average rev-vdW-DF2 put the 7 from the gas 0.56 eV (77%) too low, the 5 splittings on the surface 0.29 eV (31%) too low and the 3 recombinations 0.28 eV (22%) too high. In rev-vdW-DF2, 29 differences between them of over 0.2 eV (0.87 on average) were 58% off, and 86% had the right sign. So rev-vdW-DF2 missed our pass mark (0.2 eV and 25%, with differences under 50% off and 85% right in sign). RPBE met it. Trends between faces are barely tested. No measured case had a halogen, a precursor or a large ligand, or was on Mo or a silicide.", "A random 162 steps were searched again on PET-MAD alone, about three times as hard and from another seed. In rev-vdW-DF2 its top was over 0.1 eV lower (about 14% of a typical barrier) in 24, and that much higher in 11. Only 10 of the lower ones were converged saddles that lead to the products, and those were at most 0.5 eV lower.", "As a test of the program alone, VASP made r²SCAN+rVV10 single points on the same structures for 1099 steps of smaller fragments without spin. Its barriers differed from our DFT code's by a mean 0.004 eV (0.6% of their mean size), and by at most 0.03."], "outcome": "The top is a saddle that was converged on DFT's forces, with a negative curvature along its mode. DFT relaxations from its two sides gave the structures before and after it. Those could stop at 0.05 eV/Å, so either may be a shelf and no true minimum.", "top_above_the_reactants_eV": {"rev-vdW-DF2": 1.87, "r²SCAN+rVV10": 1.94, "optB88-vdW": 1.94, "RPBE": 1.98, "range": "0.11 eV, 6% of their mean size (0.07 eV without RPBE)"}, "reaction_energy_eV": {"rev-vdW-DF2": 1.47, "r²SCAN+rVV10": 1.7, "optB88-vdW": 1.45, "RPBE": 1.54, "range": "0.25 eV, 16% of their mean size (0.25 eV without RPBE)", "signs": "agree"}, "rates": {"about": "By transition-state theory, at kT/h over the highest in free energy of the top and the two sides, with no tunnelling, diffusion or count of equivalent paths. Where two fragments meet, a constant is per site, and is to be multiplied by both coverages. The adsorbate's atoms vibrate harmonically on a rigid slab, with imaginary modes and those under 50 cm⁻¹ raised to that, which understates the entropy of what is loosely bound.", "°C": [200, 300, 400], "forward": {"rev-vdW-DF2_zero_point_change_to_the_top_eV": -0.19, "rev-vdW-DF2_prefactor_over_the_top_at_300_°C_per_s": "8.6e+12", "log10_rate_constant_per_s": {"rev-vdW-DF2": [-5.0, -1.8, 0.4], "r²SCAN+rVV10": [-5.7, -2.4, -0.1], "optB88-vdW": [-5.7, -2.4, -0.1], "RPBE": [-6.2, -2.8, -0.4], "range": [1.2, 1.0, 0.8], "range_without_RPBE": [0.7, 0.6, 0.5]}}, "backward": {"rev-vdW-DF2_zero_point_change_to_the_top_eV": -0.05, "rev-vdW-DF2_prefactor_over_the_top_at_300_°C_per_s": "9.4e+12", "log10_rate_constant_per_s": {"rev-vdW-DF2": [9.2, 9.9, 10.4], "r²SCAN+rVV10": [11.0, 11.4, 11.7], "optB88-vdW": [8.2, 9.1, 9.7], "RPBE": [8.8, 9.5, 10.1], "range": [2.8, 2.3, 2.0], "range_without_RPBE": [2.8, 2.3, 2.0]}}}, "in_rev-vdW-DF2": {"apart": {"CH2C(C)CH2*": "C to 2 Al and 1 Ru; C to 1 Al (×2)", "CH2C(C)CH*": "C to 2 Al and 2 Ru; C to 1 Al (×2); C to 2 Al", "H*": "H to 1 Al"}, "along_the_path": {"before": {"eV_against_the_top_on_the_structures_mesh": -1.86, "parting_C3–H4_Å": 1.1, "bonded": "C to 2 Al and 1 Ru; C to 1 Al (×3)"}, "top": {"eV_against_the_top_on_the_structures_mesh": 0.0, "parting_C3–H4_Å": 1.6, "bonded": "C to 2 Al and 1 Ru; C to 1 Al (×3); H to 1 Al and 1 Ru"}, "after": {"eV_against_the_top_on_the_structures_mesh": -0.3, "parting_C3–H4_Å": 2.48, "bonded": "C to 2 Al and 1 Ru; C to 1 Al (×3); H to 1 Ru"}}, "at_the_top": {"bonds_to_the_slab_Å": {"C1–Al(s)": [1.96, 2.0], "C1–Ru(s)": [2.45], "C2–Al(s)": [2.33], "C3–Al(s)": [1.94], "H4–Ru(s)": [1.88], "H4–Al(s)": [1.96], "C6–Al(s)": [2.15]}, "own_bonds_Å": {"C1–C2": 1.45, "C2–C3": 1.44, "C3–H5": 1.1, "C2–C6": 1.44, "C6–H7": 1.09, "C6–H8": 1.1}, "bader_charge_e": -2.97, "bader_charges_e": {"C1": -1.5, "C2": -0.09, "C3": -0.72, "H4": -0.18, "H5": 0.0, "C6": -0.48, "H7": -0.0, "H8": 0.0}, "work_function_eV": {"clean": 3.36, "with_it": 3.93}, "d_band_centre_of_the_bonded_atoms_when_clean_eV": -1.24, "largest_move_of_a_slab_atom_Å": 0.26, "wavenumbers_cm-1": "960i 189 208 255 318 344 414 553 602 650 713 731 825 875 938 991 1035 1078 1245 1268 1414 2985 2993 3067", "structure_Å": "C1 0.00 0.00 1.10; C2 0.90 -0.80 1.92; C3 2.31 -0.49 1.88; H4 2.75 -1.50 0.72; H5 2.95 -0.91 2.66; C6 0.51 -2.12 2.33; H7 -0.55 -2.31 2.55; H8 1.21 -2.68 2.96; Ru(s) 0.52 -0.24 -1.28; Al(s) -1.60 -0.60 0.13; Al(s) 0.08 1.77 0.17; Al(s) 0.79 -2.38 0.22; Al(s) 2.63 0.37 0.17; Ru(s) 2.96 -1.88 -1.11"}}, "run_times": ["a search for a fragment's poses with the learned potential PET-MAD (92 atoms): 498 s on 16 vCPUs (AMD EPYC).", "a search for a step's saddles with the learned potential PET-MAD (92 atoms): 688 s on 16 vCPUs (AMD EPYC).", "rev-vdW-DF2 search for a saddle and its ends in our DFT code, with the learned potential PET-MAD choosing the steps (92 atoms): 420 s on 16 vCPUs (AMD EPYC).", "rev-vdW-DF2 relaxation of a slab in our DFT code (84 atoms): 28 s on 16 vCPUs (AMD EPYC).", "rev-vdW-DF2 single point on a slab in our DFT code, with a search for lower electronic states, 3 runs (84 to 92 atoms): 19 to 276 s each on 16 vCPUs (AMD EPYC).", "r²SCAN+rVV10 single point on a slab in our DFT code, with a search for lower electronic states, 2 runs (84 to 92 atoms): 89 to 180 s each on 16 vCPUs (AMD EPYC).", "optB88-vdW single point on a slab in our DFT code, with a search for lower electronic states, 2 runs (84 to 92 atoms): 42 to 64 s each on 16 vCPUs (AMD EPYC).", "RPBE single point on a slab in our DFT code, with a search for lower electronic states, 2 runs (84 to 92 atoms): 21 to 40 s each on 16 vCPUs (AMD EPYC).", "searches for saddles and their ends with a learned potential, and not DFT (92 atoms): 19 s on one shared H100.", "rev-vdW-DF2 force constants of an adsorbate by finite differences in our DFT code, 2 runs (92 atoms): 429 to 468 s each on 16 vCPUs (AMD EPYC)."]}